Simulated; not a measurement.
{"material": "amorphous Co₄₅Fe₂₉B₂₆", "nominal_atomic_percent": {"B": 26.0, "Co": 45.0, "Fe": 29.0}, "how_its_cells_were_made": "The learned potential PET-OMat-S 1.0 cooled 4 melts of about 100 atoms (starting temperature 2600 to 2700 K) at 70 to 75 K/ps, with its pressure corrected to DFT's, to 45% of their starting temperature, and then to 300 K in a few ps. VASP, in r²SCAN at one k-point, with collinear spin from a ferromagnetic start, then relaxed each glass's atoms and volume at 0 K. So fast a quench leaves more disorder than a real glass has, and the composition may really crystallise or unmix.", "cell": "Number 3 of 4. One cell's values scatter about the glass's.", "atoms_in_the_cell": {"B": 26, "Co": 44, "Fe": 29}, "structure": {"method": "A learned potential's quench, relaxed in r²SCAN by VASP.", "cubic_cell_side_angstrom": 9.868, "positions_angstrom": {"B": [[0.16, 0.47, 8.43], [6.75, 7.46, 3.91], [4.56, 1.86, 0.14], [2.99, 4.04, 5.25], [8.41, 1.4, 5.54], [8.19, 0.62, 2.32], [3.3, 4.72, 9.19], [1.6, 1.52, 8.1], [4.8, 3.93, 8.12], [5.81, 0.31, 7.4], [1.09, 7.46, 9.3], [0.89, 8.07, 6.47], [0.65, 3.7, 0.73], [8.74, 3.9, 7.75], [3.93, 8.81, 9.33], [5.07, 4.31, 2.14], [5.17, 1.39, 4.28], [0.23, 2.03, 5.48], [8.52, 7.34, 4.1], [7.76, 5.37, 6.84], [2.88, 1.14, 6.93], [2.85, 8.75, 4.37], [0.12, 0.7, 1.77], [4.39, 6.54, 6.86], [7.25, 8.02, 0.64], [4.5, 8.1, 2.2]], "Co": [[1.92, 2.76, 6.38], [2.82, 8.0, 0.9], [3.44, 4.32, 3.28], [6.36, 9.46, 9.27], [1.78, 1.96, 2.47], [3.16, 4.92, 7.1], [2.71, 3.45, 0.86], [9.73, 9.79, 6.26], [4.7, 9.86, 1.01], [8.56, 3.26, 4.27], [5.03, 5.82, 8.67], [9.11, 8.72, 2.44], [4.14, 0.59, 8.37], [3.24, 2.74, 8.55], [9.04, 7.3, 0.32], [3.35, 2.2, 4.39], [1.47, 5.64, 0.12], [0.63, 1.85, 0.02], [9.62, 0.93, 3.85], [5.95, 2.17, 8.42], [6.43, 1.23, 5.81], [5.22, 3.76, 0.27], [3.8, 5.69, 1.13], [3.9, 0.18, 3.19], [5.27, 7.54, 0.45], [7.03, 1.65, 3.48], [6.52, 8.98, 2.29], [1.9, 0.52, 5.08], [1.15, 6.39, 7.45], [6.89, 4.37, 8.4], [4.87, 8.11, 4.22], [1.13, 3.35, 4.22], [0.77, 9.21, 0.35], [2.87, 7.68, 6.04], [9.14, 5.03, 1.23], [5.46, 6.17, 2.83], [9.65, 2.22, 7.36], [9.76, 4.52, 6.12], [1.66, 5.74, 4.92], [4.64, 2.28, 2.26], [7.34, 8.96, 6.86], [6.86, 5.67, 0.49], [9.16, 2.57, 2.02], [4.92, 8.26, 7.67]], "Fe": [[0.65, 8.13, 4.42], [7.11, 7.1, 8.41], [6.67, 1.67, 1.01], [7.81, 6.69, 2.32], [9.34, 8.41, 8.13], [5.62, 3.57, 4.29], [2.05, 9.12, 7.98], [8.45, 0.09, 0.32], [4.5, 2.6, 6.43], [0.82, 7.06, 1.96], [7.45, 3.2, 6.3], [7.31, 5.43, 4.71], [8.93, 7.01, 6.12], [2.65, 0.81, 0.5], [2.91, 6.98, 3.21], [1.69, 9.41, 2.66], [7.18, 4.05, 2.34], [6.25, 7.18, 5.98], [1.4, 4.73, 2.39], [9.09, 5.68, 8.58], [1.08, 3.92, 8.42], [4.23, 5.8, 4.91], [3.09, 6.94, 8.66], [9.45, 5.42, 3.73], [4.25, 9.83, 5.79], [5.65, 4.84, 6.46], [8.38, 3.12, 9.67], [7.9, 1.02, 8.04], [7.75, 9.27, 4.51]]}}, "density": {"method": "The volume that VASP's r²SCAN gave after the learned potential's quench.", "known_error": "Against 31 measured amorphous metals it was 3% high on average, and its root-mean-square error in a change was 9%.", "g_per_cm3": 7.77}}